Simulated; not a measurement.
{"formula": "Cs2AcPu2O7", "space_group": "P1", "property": "effective masses", "method": {"name": "r²SCAN without spin–orbit coupling or phonons, as the bare bands' conductivity masses, averaged over each edge's carriers at 300 K", "program": "The DFT code and BoltzTraP2 26.3.1"}, "notes": ["A carrier's mass is the harmonic mean over directions.", "The distance to the next band is the least at one k-point, among the states within 0.1 eV of the edge.", "The moments are held in their order, which a real crystal may have lost at 300 K. Another order, even of nearly the same energy, can halve or double a heavy mass.", "Values are capped at 50 mₑ. A heavier mass is only rough, and the interpolation's noise can make it far too light.", "In reality an actinide's 5f bands are much changed by spin–orbit coupling and by correlation, which are left out, so the figures for any edge that is made of them are only a rough guide.", "The remaining notes are on the crystal's structure and ground state.", "A partly filled 5f shell has several states in r²SCAN, and a calculation can end in one that is up to 0.1 eV per atom above the lowest, with another gap and another ranking of the magnetic orders. An order of the 5f electrons can distort a crystal far more here than it really does: in our tests it strained a cubic one by 3.5%.", "r²SCAN puts the filled 5f levels of plutonium too high and the empty ones too low, so the real gap may be much wider than r²SCAN's, as it was by 1.5 to 2 eV in our tests of three dioxides.", "With spin–orbit coupling a gap in r²SCAN is usually too narrow, so it needn't be nearer the real one than the gap without.", "r²SCAN can choose the wrong magnetic order, or give one to a crystal that really has none."], "caution": "Some of these results are doubtful; see the notes after them.", "structure": {"cell": {"a": 4.392, "b": 4.393, "c": 12.208, "alpha": 100.27, "beta": 100.22, "gamma": 90.02}, "sites": [["Cs", "1a", 0, 0, 0], ["Cs", "1a", 0.3891, 0.3881, 0.7743], ["Ac", "1a", 0.177, 0.1847, 0.3904], ["Pu", "1a", 0.6034, 0.6027, 0.2058], ["Pu", "1a", 0.7946, 0.7905, 0.5719], ["O", "1a", 0.1323, 0.6352, 0.251], ["O", "1a", 0.2849, 0.7818, 0.5459], ["O", "1a", 0.5125, 0.5135, 0.0327], ["O", "1a", 0.6421, 0.1301, 0.2516], ["O", "1a", 0.729, 0.7181, 0.402], ["O", "1a", 0.7964, 0.2792, 0.5458], ["O", "1a", 0.8683, 0.8686, 0.7374]], "relaxed_in": "r²SCAN", "starting_structure": "a calculated one from the Alexandria database"}, "values": {"electron_mass_mₑ": 15, "electron_masses_by_direction_mₑ": {"along a": 5.1, "at 21° from b": "over 50", "at 15° from [011]": "over 50"}, "electron_density_of_states_mass_mₑ": 11, "effective_density_of_conduction_states_at_300_K_per_cm3": 8.7e+20, "distance_to_the_next_conduction_band_of_its_spin_eV": 0.17, "hole_mass_mₑ": 16, "hole_masses_by_direction_mₑ": {"along a": 5.5, "at 9° from b": "over 50", "at 9° from the normal to the ab plane": "over 50"}, "hole_density_of_states_mass_mₑ": 11, "effective_density_of_valence_states_at_300_K_per_cm3": 9.1e+20, "distance_to_the_next_valence_band_of_its_spin_eV": 0.05}, "ground_state": {"method": "r²SCAN", "program": "dft", "energy_above_hull_meV_per_atom": 23, "magnetic_order": "antiferromagnetic"}, "notes_on_the_results": {"notes": ["Electrons: 5.08 mₑ along a, 1200 at 21° from b and 1800 at 15° from [011], with a harmonic mean of 15.1. Their density-of-states mass, with all bands and valleys, is 10.6 mₑ. At the edge's own wavevector, the next band of its spin lies 0.18 eV higher. Among the states within 0.1 eV of the edge, that vertical distance falls to about 0.17 eV.", "Holes: 5.47 mₑ along a, 1500 at 9° from b and 3100 at 9° from the normal to the ab plane, with a harmonic mean of 16.3. Their density-of-states mass, with all bands and valleys, is 11.0 mₑ. At the edge's own wavevector, the next band of its spin lies 0.15 eV lower. Among the states within 0.1 eV of the edge, that vertical distance falls to about 0.05 eV.", "HSE06 puts a band edge in another valley, so the masses may differ from these.", "The gap of these bands, 0.75 eV, is well under HSE06's, 2.31, so their edges may be other states than the real ones, or have other shapes.", "The magnetic cell is twice as large as the crystal's primitive cell. That folds the bands, so the next band can be the same one, brought from another wavevector.", "The remaining notes are on the crystal's structure and ground state.", "The crystal's relaxation began in space group I4/mmm with 12 atoms in the primitive cell, and didn't keep that symmetry.", "The ground state's moments on plutonium are the spins alone, without the orbital moments that spin–orbit coupling brings. The real moments on plutonium, and their order, may be quite different, or they may vanish."], "on_the_method": {"known_error": "We have no test on magnets or on bands as narrow as its electrons' and holes', whose masses depend strongly on the functional, and whose real carriers often hop as small polarons."}}, "run_times": {"this_property": ["r²SCAN single point with band energies, 4 runs (24 atoms, 100 k-points, spin-polarised): from 15 min (bands at 83 k-points) to 23 min (bands at 320 k-points) on 16 vCPUs (Intel Xeon), summing to 78 min.", "BoltzTraP2, band interpolation and Boltzmann transport (24 atoms, 14 bands, 120 irreducible k-points): 4 s on 4 vCPUs (AMD EPYC).", "Together these used 21 vCPU-hours."]}}